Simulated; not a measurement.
{"material": "amorphous SiO₂/largely crystalline HfO₂ with an oxide layer of 75% Zr and 25% Sn", "family": "dipole layers between amorphous silica and largely crystalline hafnia", "design": {"dopant": "Zr", "codopant": "Sn", "share": 25}, "added_cations_1e14_per_cm2": {"Sn": 1.81, "Zr": 5.44}, "method": "Learned potentials made this structure. NEP89 quenched the two films, and PET-MAD relaxed them, and then, with every mass set to 25 u, melted the middle of the stack at 5000 K, held it at 3200 K for 4.5 ps, cooled it to 1400 K in 9 ps and then to 100 K, and relaxed it. r²SCAN at 500 eV (PAW, Γ point, dipole correction) then relaxed it for up to 12 steps, towards 0.12 eV/Å. Atoms tagged 0 stayed where the potentials put them, and those tagged 2 moved as one body. The undoped stacks' and crystalline oxides' values were calculated beforehand in the DFT code, with the same PAW files. A threshold shift is the vacuum step of a blank, which is the same stack with a layer of HfO₂, less this stack's.", "check_against_measurements": "This method missed its check: for six elements, differences between mean shifts were 0.32 V off, where 0.25 was allowed and predicting no change gives 0.44. That supports a large change's direction, and not its size. The other quantities are unchecked. No measured shift was compared for Sn. No measured shift was compared for Zr.", "limits": "There is no silicon channel, gate metal or fixed charge, and the layer was put at the interface by hand. The potentials have no explicit long-range electrostatics. PET-MAD's energies favour large dipoles more than r²SCAN's do, so it probably exaggerates differences between layers. The slab's free faces can set its gap. The melt's height is fixed by an assumed volume for each oxide, which the added thickness mostly repeats.", "note": "This is one small glass. Its step scatters from glass to glass by 0.6 to 1.2 V, depending on the layer, so only the mean of many is a prediction. A state's shares are as the DFT code divides it among the atoms, and another division would give other shares.", "zero_of_the_shifts": "The blank only adds HfO₂ to HfO₂, which should shift nothing, yet its vacuum step lies 0.26 ± 0.05 V from that of the stack with no layer, for an unknown cause. So the zero of these shifts is unsure by about that much, and those from the blank were mostly more negative than the measured ones. This layer's mean shift is negative from the blank and positive from the stack with no layer, so the calculation doesn't show which way it moves a threshold.", "threshold_shift_of_all_cells_V": {"mean": -0.15, "standard_error": 0.069, "cells": 124, "mean_from_the_stack_with_no_layer": 0.107}, "r2SCAN": {"vacuum_step_hafnia_less_silica_eV": -1.657, "slab_gap_eV": 3.622, "highest_filled_state_shares": {"O": 0.95, "Si": 0.01, "Hf": 0.02, "Zr": 0.03, "Sn": 0.0}, "lowest_empty_state_shares": {"O": 0.52, "Si": 0.0, "Hf": 0.12, "Zr": 0.06, "Sn": 0.3}, "threshold_shift_V": -0.172, "largest_force_left_eV_per_angstrom": 0.102, "dopants": {"Sn": {"effective_coordination_number": 5.69, "oxygen_bond_angstrom": 2.068, "share_of_its_oxygens_on_Si": 0.1, "share_of_its_oxygens_on_Hf": 0.8}, "Zr": {"effective_coordination_number": 5.04, "oxygen_bond_angstrom": 2.086, "share_of_its_oxygens_on_Si": 0.4, "share_of_its_oxygens_on_Hf": 0.52}}, "Si_O_Si_bridges": 41, "oxygens_on_one_Si": 14, "O_O_bonds": 0}, "structure_from_the_learned_potentials": {"cell_angstrom": [10.5, 10.5, 29.0], "elements": "O O Si O O Si O O O O Si Si O Si O O Si Si Si O Si O O O Si Si O O O O Si Si O O O O Si O O O O O Si O Si Si O Si O O O O Si O O O O O O O O Si O Si Si Si O O Si O O O O O Hf O O O O O O Hf Hf Hf Hf O Hf Hf O O O O O O O Hf O Hf O O O O O O Hf O Hf Hf O O Hf O Hf O O O O O Hf Hf Hf O O Hf O O O Hf O O O Hf Hf O O Hf O O O O Hf Hf O O O Zr Sn O O O O O O O O Sn O Zr Zr O O Zr O Zr O O O Zr", "tags": "100111001101111001110010100101000110100000010100001100010110011111110101211221212111122111112222212112211222112221221111111122221112212212112222111111111111111111111111", "positions_angstrom": [[1.103, 4.188, 13.985], [4.109, 6.675, 7.329], [1.584, 4.051, 7.852], [0.001, 1.859, 10.92], [8.547, 7.293, 14.978], [9.733, 3.257, 11.025], [2.352, 7.379, 5.576], [8.678, 5.124, 7.47], [2.804, 1.791, 9.814], [8.937, 3.557, 9.618], [1.629, 8.667, 6.297], [9.419, 5.963, 14.815], [2.241, 6.13, 12.387], [1.502, 8.633, 9.518], [8.667, 10.284, 12.168], [1.655, 8.47, 7.923], [7.398, 9.168, 8.386], [3.21, 7.012, 11.385], [7.321, 10.424, 11.317], [4.518, 6.119, 10.95], [3.836, 0.393, 6.154], [2.869, 3.189, 7.384], [4.077, 0.564, 12.694], [0.127, 3.354, 7.688], [2.318, 7.75, 16.746], [7.943, 5.652, 6.106], [7.91, 9.407, 5.286], [0.157, 9.012, 10.301], [6.96, 10.434, 7.465], [2.273, 7.331, 10.111], [5.672, 6.67, 7.749], [6.789, 10.482, 5.844], [5.194, 10.15, 5.604], [2.369, 9.961, 9.739], [3.79, 8.43, 11.957], [5.534, 3.272, 6.511], [0.888, 5.294, 12.757], [0.074, 8.82, 5.809], [6.182, 8.06, 8.445], [6.534, 6.389, 6.418], [7.602, 4.289, 5.233], [2.514, 9.981, 5.902], [3.943, 3.288, 6.155], [4.734, 10.413, 10.225], [9.007, 8.393, 6.011], [4.612, 9.837, 11.776], [3.984, 0.674, 7.76], [2.973, 6.073, 6.323], [8.116, 2.613, 7.136], [3.692, 1.853, 5.4], [0.158, 4.499, 11.541], [1.831, 4.191, 9.476], [9.042, 3.619, 7.984], [3.614, 4.779, 5.501], [7.008, 1.477, 5.2], [4.383, 3.73, 9.85], [8.846, 6.849, 5.458], [2.857, 3.294, 11.934], [2.52, 6.274, 16.12], [8.65, 8.45, 7.61], [5.913, 5.393, 8.717], [3.526, 0.47, 9.304], [6.847, 1.522, 11.276], [6.948, 2.98, 11.99], [2.907, 3.292, 10.31], [5.357, 4.944, 10.184], [10.276, 6.25, 13.452], [6.523, 4.292, 11.112], [7.038, 2.917, 5.97], [7.646, 9.79, 9.843], [1.665, 5.462, 7.074], [10.442, 1.31, 13.674], [0.517, 6.008, 23.794], [9.297, 4.107, 18.228], [2.668, 4.282, 19.625], [8.158, 7.749, 21.785], [5.437, 0.754, 21.98], [1.53, 2.562, 19.808], [8.202, 2.497, 23.739], [3.98, 9.416, 20.13], [0.512, 2.508, 23.799], [2.592, 0.755, 19.648], [2.495, 7.745, 19.748], [10.36, 5.839, 18.182], [5.348, 5.844, 18.412], [0.51, 9.51, 23.8], [6.91, 4.248, 23.366], [7.924, 4.258, 19.701], [0.315, 2.781, 16.175], [3.947, 4.076, 14.863], [3.493, 7.872, 17.936], [1.385, 4.264, 17.885], [8.158, 4.246, 21.781], [8.202, 9.494, 23.745], [5.437, 4.254, 21.976], [1.66, 7.759, 23.371], [0.187, 0.756, 21.983], [10.451, 9.678, 18.198], [2.908, 7.765, 21.784], [4.036, 2.533, 20.085], [9.182, 0.994, 18.099], [8.158, 0.745, 21.787], [5.437, 7.757, 21.978], [6.768, 9.53, 20.021], [5.344, 2.478, 18.395], [0.185, 7.758, 21.984], [4.322, 2.504, 22.266], [6.908, 7.749, 23.369], [5.592, 2.614, 16.368], [6.731, 6.032, 19.914], [1.658, 0.758, 23.374], [8.207, 5.993, 23.74], [9.573, 2.503, 22.268], [5.985, 5.96, 16.289], [5.761, 2.502, 23.794], [2.953, 9.51, 23.744], [6.515, 4.216, 18.216], [1.467, 9.467, 19.737], [9.629, 2.832, 14.581], [0.11, 2.528, 18.313], [7.912, 7.774, 19.611], [9.326, 6.063, 20.104], [4.0, 4.231, 18.088], [7.946, 0.753, 19.724], [2.908, 4.256, 21.78], [2.958, 6.009, 23.735], [2.955, 2.512, 23.742], [9.575, 6.002, 22.267], [8.465, 6.602, 17.866], [8.488, 9.004, 17.813], [9.335, 2.464, 20.154], [9.571, 9.505, 22.271], [6.906, 0.749, 23.371], [6.7, 9.353, 15.845], [5.764, 6.002, 23.79], [4.325, 6.005, 22.262], [0.92, 7.776, 17.757], [0.187, 4.253, 21.982], [1.443, 6.014, 19.665], [9.366, 9.499, 20.076], [1.662, 4.256, 23.369], [4.32, 9.506, 22.269], [5.76, 9.502, 23.797], [2.908, 0.763, 21.787], [2.238, 9.048, 15.848], [0.055, 10.499, 11.754], [7.329, 7.573, 16.458], [6.116, 7.833, 18.197], [8.42, 4.631, 14.721], [6.615, 0.67, 18.006], [4.06, 0.7, 18.225], [6.179, 9.564, 12.081], [8.578, 3.168, 12.27], [10.09, 10.134, 16.093], [2.544, 1.694, 14.831], [5.3, 9.632, 18.598], [10.458, 5.643, 16.065], [8.064, 0.192, 16.372], [6.016, 4.076, 15.286], [5.989, 3.06, 13.346], [8.089, 1.887, 15.324], [2.005, 4.352, 15.819], [1.246, 9.702, 13.12], [1.238, 0.095, 14.84], [6.785, 2.435, 19.883], [1.239, 0.779, 18.056], [4.003, 6.048, 20.04], [3.749, 2.388, 13.47]]}, "structure_after_r2SCAN": {"cell_angstrom": [10.5, 10.5, 29.0], "elements": "O O Si O O Si O O O O Si Si O Si O O Si Si Si O Si O O O Si Si O O O O Si Si O O O O Si O O O O O Si O Si Si O Si O O O O Si O O O O O O O O Si O Si Si Si O O Si O O O O O Hf O O O O O O Hf Hf Hf Hf O Hf Hf O O O O O O O Hf O Hf O O O O O O Hf O Hf Hf O O Hf O Hf O O O O O Hf Hf Hf O O Hf O O O Hf O O O Hf Hf O O Hf O O O O Hf Hf O O O Zr Sn O O O O O O O O Sn O Zr Zr O O Zr O Zr O O O Zr", "tags": "100111001101111001110010100101000110100000010100001100010110011111110101211221212111122111112222212112211222112221221111111122221112212212112222111111111111111111111111", "positions_angstrom": [[1.002, 4.239, 13.78], [4.109, 6.675, 7.329], [1.584, 4.051, 7.852], [0.068, 1.816, 10.682], [8.291, 7.383, 14.441], [9.814, 3.202, 10.876], [2.352, 7.379, 5.576], [8.678, 5.124, 7.47], [2.866, 1.782, 9.825], [8.89, 3.526, 9.584], [1.629, 8.667, 6.297], [9.227, 6.066, 14.394], [2.22, 6.144, 12.271], [1.531, 8.595, 9.512], [8.763, 10.335, 12.119], [1.655, 8.47, 7.923], [7.398, 9.168, 8.386], [3.291, 6.989, 11.361], [7.404, 10.419, 11.281], [4.574, 6.048, 10.986], [3.836, 0.393, 6.154], [2.869, 3.189, 7.384], [4.158, 0.492, 12.715], [0.127, 3.354, 7.688], [2.302, 7.65, 16.22], [7.943, 5.652, 6.106], [7.91, 9.407, 5.286], [0.174, 8.831, 10.325], [6.96, 10.434, 7.465], [2.463, 7.382, 10.04], [5.672, 6.67, 7.749], [6.789, 10.482, 5.844], [5.194, 10.15, 5.604], [2.231, 10.032, 9.74], [3.895, 8.358, 12.008], [5.534, 3.272, 6.511], [0.851, 5.326, 12.55], [0.074, 8.82, 5.809], [6.182, 8.06, 8.445], [6.534, 6.389, 6.418], [7.602, 4.289, 5.233], [2.514, 9.981, 5.902], [3.943, 3.288, 6.155], [4.676, 10.289, 10.206], [9.007, 8.393, 6.011], [4.673, 9.776, 11.775], [3.984, 0.674, 7.76], [2.973, 6.073, 6.323], [8.116, 2.613, 7.136], [3.692, 1.853, 5.4], [0.224, 4.455, 11.336], [1.92, 4.191, 9.461], [9.042, 3.619, 7.984], [3.614, 4.779, 5.501], [7.008, 1.477, 5.2], [4.478, 3.674, 9.836], [8.846, 6.849, 5.458], [2.99, 3.27, 11.919], [2.356, 6.211, 15.517], [8.65, 8.45, 7.61], [5.913, 5.393, 8.717], [3.5, 0.433, 9.298], [6.911, 1.504, 11.134], [7.055, 2.963, 11.829], [2.99, 3.282, 10.295], [5.413, 4.918, 10.169], [10.133, 6.27, 13.058], [6.652, 4.302, 11.012], [7.038, 2.917, 5.97], [7.709, 9.764, 9.83], [1.665, 5.462, 7.074], [10.568, 1.407, 13.398], [0.543, 5.965, 23.224], [9.294, 4.055, 17.695], [2.639, 4.246, 19.1], [8.183, 7.706, 21.215], [5.463, 0.711, 21.41], [1.563, 2.49, 19.288], [8.228, 2.454, 23.17], [4.038, 9.386, 19.475], [0.538, 2.465, 23.229], [2.661, 0.686, 19.068], [2.51, 7.69, 19.186], [10.323, 5.814, 17.667], [5.266, 5.84, 17.883], [0.536, 9.468, 23.23], [6.935, 4.206, 22.797], [7.881, 4.278, 19.106], [0.348, 2.676, 15.791], [4.09, 4.219, 14.508], [3.516, 7.575, 17.379], [1.353, 4.251, 17.409], [8.183, 4.203, 21.212], [8.228, 9.451, 23.176], [5.462, 4.211, 21.407], [1.685, 7.716, 22.801], [0.213, 0.713, 21.413], [10.486, 9.613, 17.695], [2.933, 7.722, 21.214], [4.06, 2.482, 19.5], [9.21, 0.917, 17.581], [8.183, 0.702, 21.217], [5.462, 7.714, 21.409], [6.779, 9.574, 19.398], [5.328, 2.45, 17.795], [0.211, 7.715, 21.414], [4.347, 2.461, 21.696], [6.934, 7.706, 22.8], [5.448, 2.459, 15.766], [6.654, 5.894, 19.393], [1.683, 0.716, 22.804], [8.232, 5.95, 23.17], [9.598, 2.46, 21.698], [5.851, 6.077, 15.812], [5.786, 2.459, 23.224], [2.979, 9.467, 23.174], [6.501, 4.192, 17.418], [1.502, 9.436, 19.209], [9.663, 2.901, 14.245], [0.118, 2.482, 17.844], [7.869, 7.754, 19.104], [9.297, 6.033, 19.565], [3.934, 4.2, 17.497], [7.939, 0.798, 19.188], [2.934, 4.214, 21.211], [2.984, 5.966, 23.165], [2.981, 2.469, 23.173], [9.6, 5.96, 21.698], [8.339, 6.531, 17.422], [8.483, 8.939, 17.245], [9.354, 2.406, 19.609], [9.596, 9.462, 21.702], [6.932, 0.706, 22.801], [6.34, 9.4, 15.814], [5.79, 5.959, 23.221], [4.351, 5.962, 21.692], [0.949, 7.72, 17.304], [0.212, 4.21, 21.413], [1.434, 5.975, 19.192], [9.376, 9.43, 19.512], [1.688, 4.213, 22.799], [4.346, 9.463, 21.7], [5.785, 9.459, 23.228], [2.934, 0.72, 21.218], [2.262, 9.083, 15.528], [0.169, 10.486, 11.586], [7.221, 7.58, 16.044], [6.085, 7.751, 17.85], [8.279, 4.684, 14.395], [6.684, 0.795, 17.485], [4.093, 0.675, 17.607], [6.261, 9.574, 12.059], [8.684, 3.107, 12.14], [10.084, 10.097, 15.613], [2.63, 1.995, 14.763], [5.393, 9.644, 17.857], [10.202, 5.855, 15.665], [8.071, 0.172, 15.915], [6.16, 4.119, 15.078], [6.122, 3.028, 13.169], [8.133, 1.911, 15.004], [2.227, 4.171, 15.433], [1.436, 9.86, 12.956], [1.324, 0.284, 14.67], [6.784, 2.513, 19.307], [1.276, 0.718, 17.49], [3.982, 5.979, 19.519], [4.013, 2.374, 13.387]]}, "run_times": ["melt and quench of 2 cells with the learned potential PET-MAD, 64 runs (168 atoms): 4,384 to 7,392 s each on 4 vCPUs (AMD EPYC).", "r²SCAN relaxation, 128 runs (168 atoms): 112 to 1,447 s each on 16 vCPUs (AMD EPYC, Intel Xeon).", "HSE06 single point, 4 runs (168 atoms): 461 to 690 s each on 16 vCPUs (AMD EPYC, Intel Xeon)."]}